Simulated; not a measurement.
{"material": "amorphous Al₂O₃", "defect": "Mn in place of Al", "method": "These results are calculated by density functional theory, in the hybrid HSE06 unless a key names another functional. The film is modelled by 6 periodic cells, with no surface, which were chosen from 8 for a low energy and a wide gap. First the learned potential PET-MAD-S 1.6 quenched them from the melt at about 60 K/ps, with springs to keep hot anions from pairing. r²SCAN then aged each by keeping whichever of over 100 local disturbances lowered it, and r²SCAN+rVV10 relaxed it to zero stress. Plain r²SCAN then relaxed its atoms once more. Each site is a random Al atom of a cell. The film only relaxes about the defect, and isn't melted or annealed with it, so an impurity that was there during growth may be bonded otherwise. Our plane-wave PAW DFT code relaxed each charge at fixed volume and spin, first in r²SCAN (500 eV) from distorted starts and from the neighbouring charges' structures, and then in HSE06 (450 eV) from the best of those, at the k-point (¼, ¼, ¼), with Γ too for the band edges. Spin–orbit coupling and zero-point motion are left out. Charged cells have Kumagai and Oba's correction, and vertical levels that of Gake et al., both in our own code, with the film's dielectric constants from perturbation theory in r²SCAN, at Γ in one to three of its cells.", "known_error": "In our tests, mostly on vacancies, H and main-group guests in oxides and nitrides, a site's thermodynamic level in HSE06 moved by 0.05 eV in VASP at the same structures (root mean square), by 0.2 in a cell four times as large, and by 0.2 with 60% more starts, which moved a mean of six sites by 0.1. Most hardly moved, and a few by 1 eV or more. Those starts moved HSE06's vertical levels by 0.4 eV, and formation energies in both HSE06 and r²SCAN by 0.2, apart from two sites in Si₃N₄. Where we compared them, HSE06's gaps of such cells lay from about 1.5 eV under measured ones (SiO₂ and AlN) to about 1 over (Nb₂O₅), so whether a level near an edge is in a real film's gap isn't settled.", "check_against_measurements": "In HSE06, eleven vertical levels in amorphous oxides were 0.9 eV from measured absorption, photoemission and detrapping energies (root mean square), which misses our bar of 0.6, though an absorption also has the attraction that these leave out. The error in a change was 1.2 eV, against 2.1 for predicting none. HSE06's thermodynamic levels in two silicate glasses failed against redox potentials in melts: under 80% of pairs were in order, and changes were worse than predicting none. A melt compensates each charge and these cells don't, and the errors follow the defect's charge, by about 1 eV for each unit.", "definitions": "A level is the Fermi level at which two relaxed charges are equal in energy, whatever barrier lies between them. A vertical level keeps the atoms of its first charge, and has no attraction between electron and hole. Each method's edges are its own highest filled and lowest empty levels of the same cell with nothing added. They can be tail states, and they and the film's own traps can lie on the miscoordinated atoms that a fast quench leaves. U is the level at which a charge gains an electron less that at which it loses one. It is given only at sites where every carrier is on or beside the defect, and the spin on the Mn changes in both steps with no bond between anions made or broken, so its mean needn't be the difference of the mean levels. A carrier counts as spread if under about half of it lies in a sphere of 15 atoms' volume. So small a cell can't hold a shallow, hydrogen-like state. A state with no unpaired electron is spin-restricted. Each method has its own state of each charge, which is the lowest that it found, except that one with a spread carrier has to be 0.7 eV lower to count, and one with a carrier trapped elsewhere 0.5 eV. Charges that weren't tried can be lower, as the film itself can trap further carriers. A bond is any contact within 0.45 Å of the covalent radii's sum that no third atom bridges at over 80°. Formation energies have the Fermi level at the method's own valence edge, and exchange atoms with δ-Mn and fcc Al. They leave out what the glass itself gained, where undoing the defect shows a gain. If the Mn held all the change, its formal valence would be the charge plus 3.", "charges_tried": ["+2", "+1", "0", "−1"], "sites": 6, "levels": [{"charges": "+2/+1", "above_valence_edge_in_hse06_ev": {"mean": 0.03, "standard_deviation": 0.33, "sites": 6}, "below_conduction_edge_in_hse06_ev": {"mean": 5.43, "standard_deviation": 0.34, "sites": 6}, "above_valence_edge_by_site_in_hse06_ev": [-0.15, 0.42, 0.16, -0.24, 0.36, -0.37], "above_valence_edge_where_all_carriers_are_on_or_beside_the_defect_in_hse06_ev": {"mean": -0.07, "standard_deviation": 0.21, "sites": 3}, "above_valence_edge_in_r2scan_ev": {"mean": -0.47, "standard_deviation": 0.22, "sites": 6}, "notes_on_hse06": ["At 3 of the 6 sites it lies below the valence edge, so charge +2 is at best metastable.", "At 3 of the 6 sites a carrier lies mainly on the film's atoms beyond the defect's first neighbours at charge +2, in a trap that the film has anyway or that the defect made."]}, {"charges": "+1/0", "above_valence_edge_in_hse06_ev": {"mean": 1.2, "standard_deviation": 0.26, "sites": 6}, "below_conduction_edge_in_hse06_ev": {"mean": 4.26, "standard_deviation": 0.26, "sites": 6}, "above_valence_edge_by_site_in_hse06_ev": [1.31, 1.06, 1.4, 1.34, 0.73, 1.37], "above_valence_edge_in_r2scan_ev": {"mean": 0.91, "standard_deviation": 0.25, "sites": 6}}, {"charges": "0/−1", "above_valence_edge_in_hse06_ev": {"mean": 3.06, "standard_deviation": 0.68, "sites": 6}, "below_conduction_edge_in_hse06_ev": {"mean": 2.4, "standard_deviation": 0.75, "sites": 6}, "above_valence_edge_by_site_in_hse06_ev": [3.43, 2.79, 2.25, 2.62, 3.14, 4.16], "above_valence_edge_in_r2scan_ev": {"mean": 2.58, "standard_deviation": 0.67, "sites": 6}}], "vertical_levels": [{"from_charge": "+2", "to_charge": "+1", "above_valence_edge_in_hse06_ev": {"mean": 1.59, "standard_deviation": 0.07, "sites": 3}, "below_conduction_edge_in_hse06_ev": {"mean": 3.95, "standard_deviation": 0.18, "sites": 3}, "above_valence_edge_by_site_in_hse06_ev": [1.51, null, 1.65, 1.62, null, null], "notes_on_hse06": ["At 3 of the 6 sites there is no value, as a carrier lay away from the defect, the orbital nearest the gap wasn't the defect's, the changed state wasn't found on it, or a calculation failed. The mean leaves such sites out."]}, {"from_charge": "+1", "to_charge": "0", "above_valence_edge_in_hse06_ev": {"mean": 2.91, "standard_deviation": 0.22, "sites": 6}, "below_conduction_edge_in_hse06_ev": {"mean": 2.55, "standard_deviation": 0.17, "sites": 6}, "above_valence_edge_by_site_in_hse06_ev": [3.1, 2.78, 3.16, 3.01, 2.58, 2.84]}, {"from_charge": "0", "to_charge": "+1", "above_valence_edge_in_hse06_ev": {"mean": -0.24, "standard_deviation": 0.24, "sites": 5}, "below_conduction_edge_in_hse06_ev": {"mean": 5.69, "standard_deviation": 0.28, "sites": 5}, "above_valence_edge_by_site_in_hse06_ev": [-0.07, -0.27, null, -0.43, -0.51, 0.07], "notes_on_hse06": ["At 4 of the 6 sites it lies within the valence band.", "At 1 of the 6 sites there is no value, as a carrier lay away from the defect, the orbital nearest the gap wasn't the defect's, the changed state wasn't found on it, or a calculation failed. The mean leaves such sites out."]}, {"from_charge": "0", "to_charge": "−1", "above_valence_edge_in_hse06_ev": {"mean": 4.94, "standard_deviation": 0.58, "sites": 6}, "below_conduction_edge_in_hse06_ev": {"mean": 0.52, "standard_deviation": 0.64, "sites": 6}, "above_valence_edge_by_site_in_hse06_ev": [5.12, 5.14, 4.37, 4.2, 5.03, 5.8], "notes_on_hse06": ["At 1 of the 6 sites it lies within the conduction band."]}, {"from_charge": "−1", "to_charge": "0", "above_valence_edge_in_hse06_ev": {"mean": 1.32, "standard_deviation": 0.73, "sites": 6}, "below_conduction_edge_in_hse06_ev": {"mean": 4.14, "standard_deviation": 0.78, "sites": 6}, "above_valence_edge_by_site_in_hse06_ev": [1.85, 0.9, 0.57, 1.14, 0.95, 2.52]}], "u_by_charge_in_hse06_ev": {"+1": {"mean": 1.43, "standard_deviation": 0.18, "sites": 3}, "0": {"mean": 1.86, "standard_deviation": 0.72, "sites": 6}}, "states_in_hse06": [{"charge": "+2", "sites_by_where_its_carriers_lie": {"on or beside the defect": 3, "some trapped elsewhere in the film": 3}, "sites_where_it_is_the_lowest_of_the_charges_tried_somewhere_in_the_gap": 3, "sites_by_unpaired_electrons": {"2": 5, "4": 1}, "sites_by_element_with_most_spin": {"Mn": 6}, "the_guests_spin_and_bonds_are_of": "the 3 of these sites with no carrier elsewhere", "spin_on_the_added_Mn_where_the_state_has_unpaired_electrons": {"mean": 1.95, "standard_deviation": 0.15, "sites": 3}, "bonds_of_the_added_Mn": {"O": {"mean_number": 4.7, "mean_length_angstrom": 1.76}}, "formation_energy_in_r2scan_ev": {"mean": 3.02, "standard_deviation": 0.25, "sites": 6}}, {"charge": "+1", "sites_by_where_its_carriers_lie": {"on or beside the defect": 6}, "sites_where_it_is_the_lowest_of_the_charges_tried_somewhere_in_the_gap": 6, "sites_by_unpaired_electrons": {"3": 6}, "sites_by_element_with_most_spin": {"Mn": 6}, "spin_on_the_added_Mn_where_the_state_has_unpaired_electrons": {"mean": 2.85, "standard_deviation": 0.08, "sites": 6}, "bonds_of_the_added_Mn": {"O": {"mean_number": 5.0, "mean_length_angstrom": 1.86}}, "formation_energy_in_r2scan_ev": {"mean": 2.55, "standard_deviation": 0.35, "sites": 6}}, {"charge": "0", "sites_by_where_its_carriers_lie": {"on or beside the defect": 6}, "sites_where_it_is_the_lowest_of_the_charges_tried_somewhere_in_the_gap": 6, "sites_by_unpaired_electrons": {"4": 6}, "sites_by_element_with_most_spin": {"Mn": 6}, "spin_on_the_added_Mn_where_the_state_has_unpaired_electrons": {"mean": 3.72, "standard_deviation": 0.03, "sites": 6}, "bonds_of_the_added_Mn": {"O": {"mean_number": 4.8, "mean_length_angstrom": 1.95}}, "formation_energy_in_r2scan_ev": {"mean": 3.46, "standard_deviation": 0.44, "sites": 6}}, {"charge": "−1", "sites_by_where_its_carriers_lie": {"on or beside the defect": 6}, "sites_where_it_is_the_lowest_of_the_charges_tried_somewhere_in_the_gap": 6, "sites_by_unpaired_electrons": {"5": 6}, "sites_by_element_with_most_spin": {"Mn": 6}, "spin_on_the_added_Mn_where_the_state_has_unpaired_electrons": {"mean": 4.6, "standard_deviation": 0.04, "sites": 6}, "bonds_of_the_added_Mn": {"O": {"mean_number": 4.7, "mean_length_angstrom": 2.09}}, "formation_energy_in_r2scan_ev": {"mean": 6.04, "standard_deviation": 0.47, "sites": 6}}], "film": {"cells": 6, "atoms_in_a_cell": {"Al": 44, "O": 66}, "atoms_of_all_its_cells_by_number_of_bonds_in_r2scan": {"Al": {"4": 123, "5": 122, "6": 19}, "O": {"2": 13, "3": 342, "4": 41}}, "density_in_r2scan_rvv10_g_per_cm3": 3.18, "static_dielectric_constant_in_r2scan": 7.95, "electronic_dielectric_constant_in_r2scan": 2.79, "gap_in_hse06_ev": 5.46, "gap_in_r2scan_ev": 4.36, "cells_found_to_trap_one_hole_stably_with_nothing_added_in_hse06": "6 of 6", "level_of_that_hole_above_valence_edge_in_hse06_ev": {"mean": 0.62, "standard_deviation": 0.25, "sites": 6}, "cells_found_to_trap_one_electron_stably_with_nothing_added_in_hse06": "0 of 6"}, "run_times": ["a batch of r²SCAN relaxations in our DFT code, 103 runs (110 atoms): 10 to 655 s each on 16 vCPUs (AMD EPYC).", "a batch of r²SCAN single points in our DFT code, 6 runs (110 atoms): 9 to 12 s each on 16 vCPUs (AMD EPYC).", "a batch of HSE06 relaxations in our DFT code, 36 runs (110 atoms): 33 to 1,546 s each on 16 vCPUs (AMD EPYC).", "a batch of HSE06 single points in our DFT code, 12 runs (110 atoms): 19 to 876 s each on 16 vCPUs (AMD EPYC)."]}